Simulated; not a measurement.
{"formula": "Fe3O2(BO3)", "space_group": "P2/m", "property": "a calculation that gave no result", "of": {"calculation": "a slab", "settings": {"faces": 3, "most_electrons": 3000, "hybrid_electrons": 1200, "states": true, "thickness": 12, "hybrid": true}, "face": "(1 1 1)", "cut": "2 of 2"}, "method": {"name": "a slab, for the crystal as relaxed in r²SCAN+U (U = 2.5 eV on Fe)", "program": "dft"}, "notes": ["The remaining notes are on the crystal's structure and ground state.", "In our tests on oxides, the gap in r²SCAN with a U missed measured ones by 0.5 eV on average, and was about as often too wide as too narrow.", "r²SCAN+U can choose the wrong magnetic order, or give one to a crystal that really has none."], "caution": "Some of these results are doubtful; see the notes after them.", "structure": {"cell": {"a": 5.499, "b": 3.083, "c": 10.66, "beta": 93.3}, "sites": [["Fe", "1a", 0, 0, 0], ["Fe", "1c", 0, 0, 0.5], ["Fe", "1d", 0.5, 0, 0], ["Fe", "1h", 0.5, 0.5, 0.5], ["Fe", "2n", 0.2214, 0.5, 0.772], ["B", "2m", 0.2829, 0, 0.2573], ["O", "2m", 0.0591, 0, 0.1923], ["O", "2m", 0.2944, 0, 0.3872], ["O", "2m", 0.505, 0, 0.8048], ["O", "2n", 0.1807, 0.5, 0.5883], ["O", "2n", 0.2368, 0.5, 0.9687]], "relaxed_in": "r²SCAN+U (U = 2.5 eV on Fe)", "starting_structure": "a calculated one from the Materials Project"}, "ground_state": {"method": "r²SCAN+U", "program": "dft", "energy_above_hull_meV_per_atom": 0, "magnetic_order": "antiferromagnetic", "kind_of_order_is_decided_in_this_method": false}, "notes_on_the_results": {"notes": ["Those differ slightly, which adds to the error of any difference between the runs, and can by itself fail a check.", "The slab of (1 1 1) gave no values. A run needed more time or memory than it was given.", "The remaining notes are on the crystal's structure and ground state.", "The lowest calculated mixture of competing phases rests on the fitted energy of Fe, with which that metal's compounds are usually off by 0.1 eV for each of its atoms, and seldom by over 0.3. Alloys and other metal-rich compounds of Fe are left out in r²SCAN+U, and one of them might lower the mixture.", "The magnetic order is undecided, since the lowest states are too close to rank with confidence.", "In its magnetic order, a distortion shifts atoms by up to 0.03 Å, which is averaged out in the structure that is given."]}, "run_times": {"this_calculation": ["The learned potential PET-OMat, first guess at the structure, which DFT may not use (36 atoms): 11 s on 4 vCPUs (AMD EPYC).", "The learned potential PET-OMat, screening and relaxations of candidate slabs, 4 runs: from 2.0 min (at most 96 atoms, 1 face) to 12 min (at most 200 atoms, 10 faces) on 16 vCPUs (Intel Xeon), summing to 21 min.", "r²SCAN+U single point, 2 runs (216 atoms, spin-polarised, cell with vacuum): 41 min (9 k-points) and 3.6 h (25 k-points) on 32 vCPUs.", "r²SCAN+U single point, 14 runs (spin-polarised): from 19 s (36 atoms, 9 k-points, cell with vacuum) to 50 min (108 atoms, 60 k-points, cell with vacuum) on 16 vCPUs, summing to 2.3 h.", "r²SCAN+U single point, with its SCF unconverged, 5 runs (spin-polarised, cell with vacuum): from 62 min to 3.7 h (both of those: 108 atoms, 18 k-points) on 32 vCPUs, summing to 13 h.", "r²SCAN+U single point, out of memory (216 atoms, 9 k-points, spin-polarised, cell with vacuum): 50 s on 32 vCPUs (Intel Xeon).", "r²SCAN+U relaxation in a fixed cell, 7 runs (spin-polarised): from 2.7 min (36 atoms, 108 k-points, 6 steps) to 25 min (108 atoms, 28 k-points, cell with vacuum, 7 steps) on 16 vCPUs, summing to 64 min.", "r²SCAN+U relaxation in a fixed cell (36 atoms, 660 k-points, spin-polarised, 7 steps): 21 min on 32 vCPUs (Intel Xeon).", "r²SCAN+U single point with band energies, 3 runs (spin-polarised): from 26 s (36 atoms, 60 k-points, bands at 1 k-point) to 4.9 min (72 atoms, 30 k-points, bands at 29 k-points, cell with vacuum) on 16 vCPUs, summing to 5.9 min.", "HSE06 single point, 2 runs (36 atoms, 24 k-points, spin-polarised): 69 s to 2.3 min each on 16 vCPUs.", "PBEsol+U single point, 2 runs (36 atoms, 8 k-points, spin-polarised): 15 s each on 4 vCPUs (AMD EPYC).", "PBEsol+U search for the lowest filling of the orbitals (36 atoms, 8 k-points, spin-polarised, light settings): 4.6 min on 4 vCPUs (AMD EPYC).", "HSE06 single point, with its SCF unconverged, 2 runs (36 atoms, 9 k-points, spin-polarised, cell with vacuum): 4.2 to 6.8 min each on 16 vCPUs (Intel Xeon).", "HSE06 single point, with its SCF unconverged, 2 runs (72 atoms, 8 k-points, spin-polarised, cell with vacuum): 24 to 43 min each on 32 vCPUs (Intel Xeon).", "r²SCAN+U single point, 2 runs (108 atoms, spin-polarised, cell with vacuum): 50 min (18 k-points) and 2.6 h (60 k-points) on 32 vCPUs.", "Together these used 777 vCPU-hours."]}}